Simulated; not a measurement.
{"formula": "Cu8Fe2O5(PO4)4", "space_group": "C2", "property": "magnetic ground state among collinear orders", "method": {"name": "r²SCAN+U (U = 2.5 eV on Fe)", "program": "dft", "known_error": "On oxides and halides with a U in our tests, it told rightly whether a magnet has a net moment or is an antiferromagnet in 158 of 184, missed measured ordered moments by 0.3 μB on average, and gave an order to 10 of 11 that really have none. Its competing phases and elements may have used one too. Put on one zero, their energies agreed within 0.13 meV per atom in nine of ten, but about one magnetic run in fifty ended in another state."}, "notes": ["The moments are spins alone, and a site's is that within a sphere whose radius is about 0.4 of its atom's shortest bond.", "A label such as Cu1 counts that element's sites, in the structure's order.", "r²SCAN binds monovalent Cu in oxides too weakly against divalent Cu and the metal, by about 0.1 eV for each Cu atom in our test against measurement. So it makes Cu₂O unstable against CuO and Cu, though the real one is stable."], "caution": "Some of these results are doubtful; see the notes after them.", "values": {"magnetic_order": "antiferromagnetic", "kind_of_order_is_decided_in_this_method": true, "net_moment_μB_per_formula_unit": 0.0, "site_moments_μB": {"Cu1": [0.61, -0.61], "Cu4": [0.59, -0.59], "Cu2": [0.67, -0.67], "Cu3": [0.68, -0.68], "Fe": [3.99, -3.99], "O7": [0.1, -0.1], "O8": [0.12, -0.12], "O10": [0.07, -0.07], "O11": [0.03, -0.03]}, "list_of_orders": [{"order": "spins opposed in none of the Cu–Cu pairs at 2.94 Å, none of the Fe–Fe pairs at 3.00 Å, none of the Cu–Cu pairs at 3.00 Å, all of the Cu–Fe pairs at 3.53 Å, all of the Cu–Cu pairs at 3.96 Å and all at 4.15 Å", "energy_meV_per_magnetic_atom": -56}, {"order": "spins opposed in none of the Cu–Cu pairs at 2.94 Å, none of the Fe–Fe pairs at 3.00 Å, none of the Cu–Cu pairs at 3.00 Å, all of the Cu–Fe pairs at 3.53 Å, none of the Cu–Cu pairs at 3.96 Å and all at 4.15 Å", "energy_meV_per_magnetic_atom": -56}, {"order": "spins opposed in none of the Cu–Cu pairs at 2.94 Å, none of the Fe–Fe pairs at 3.00 Å, all of the Cu–Cu pairs at 3.00 Å, all of the Cu–Fe pairs at 3.53 Å, none of the Cu–Cu pairs at 3.96 Å and all at 4.15 Å", "energy_meV_per_magnetic_atom": -54}, {"order": "the ground state's order (spins opposed in all of the Cu–Cu pairs at 2.94 Å, none of the Fe–Fe pairs at 3.00 Å, half of the Cu–Cu pairs at 3.00 Å, all of the Cu–Fe pairs at 3.53 Å, all of the Cu–Cu pairs at 3.96 Å and all at 4.15 Å)", "energy_meV_per_magnetic_atom": -50}, {"order": "parallel spins (0.7 μB on only 3/4 of the Cu)", "energy_meV_per_magnetic_atom": 0}]}, "structure": {"cell": {"a": 15.93, "b": 5.977, "c": 9.55, "beta": 114.24}, "sites": [["Cu", "4c", 0.0309, 0, 0.8191], ["Cu", "4c", 0.1104, 0.2522, 0.4439], ["Cu", "4c", 0.1202, 0.7626, 0.4492], ["Cu", "4c", 0.127, 0.9886, 0.1303], ["Fe", "4c", 0.2466, 0.2615, 0.0002], ["P", "4c", 0.0832, 0.5185, 0.7083], ["P", "4c", 0.2287, 0.5168, 0.2775], ["O", "2a", 0, 0.0693, 0], ["O", "4c", 0.025, 0.3094, 0.6883], ["O", "4c", 0.0299, 0.7372, 0.684], ["O", "4c", 0.0996, 0.0052, 0.3056], ["O", "4c", 0.1262, 0.51, 0.5873], ["O", "4c", 0.1566, 0.5164, 0.3438], ["O", "4c", 0.1595, 0.0069, 0.9494], ["O", "4c", 0.1604, 0.5159, 0.8758], ["O", "4c", 0.1715, 0.0154, 0.5977], ["O", "4c", 0.2155, 0.309, 0.177], ["O", "4c", 0.2176, 0.7302, 0.18]], "relaxed_in": "r²SCAN+U (U = 2.5 eV on Fe)", "starting_structure": "a calculated one from the Materials Project"}, "ground_state": {"method": "r²SCAN+U", "program": "dft", "energy_above_hull_meV_per_atom": 24}, "notes_on_the_results": {"notes": ["By their coarse meshes of k-points, the list's energies can be several meV off.", "The crystal's relaxation began in space group C2/m with 35 atoms in the primitive cell, and didn't keep that symmetry.", "Spins are parallel out to 2.73 Å, and opposed in all of the Cu1–Cu4 pairs at 2.75 Å and in all of the Cu2–Cu3 pairs at 2.93 Å. The pairs that O bridges at over 140° are Cu–O–Cu at 3.78 Å (151°) and 3.96 Å (156°), all opposed.", "This is the lowest state found from 87 collinear starts. The list's distances and energies, per Cu or Fe atom, are from rougher runs with fewer k-points, on the structure relaxed from parallel spins. With the two compared states relaxed and with the full k-points, this state lies 38 meV per Cu or Fe atom below the state whose large Cu and Fe spins are parallel. The order that is lowest in the list ends 1.3 meV per Cu or Fe atom above this one. The list leaves out further states, from −53 up. In the list, the state at 0 is a metal.", "The crystal has moments on Cu, which has no U, and in our tests on such compounds the gap in r²SCAN+U was typically a third of HSE06's."]}}